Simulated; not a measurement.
{"formula": "RbAcSnS3", "space_group": "P2_1/m", "property": "band gap", "method": {"name": "HSE06, without phonons or spin–orbit coupling, but for the values that name the coupling", "program": "dft", "known_error": "In our tests on 150 semiconductors to which it gave 1 to 4 eV, HSE06 missed the measured gap by 0.3 eV on average, and was up to about 1 eV too narrow in ionic ones."}, "notes": ["HSE06's band edges were sought on its k-mesh, at points where the ground state's bands lie at or near their edges, and where its own levels pointed to a narrower gap. So a place that symmetry doesn't fix is usually taken from those bands, and is only rough.", "The change that spin–orbit coupling makes to the gap is from HSE06 made self-consistent with it.", "Coordinates of k are in the reciprocal axes of the conventional cell."], "caution": "The crystal's structure or ground state is in some doubt; see the notes after the results.", "structure": {"cell": {"a": 8.462, "b": 4.241, "c": 11.584, "beta": 103.88}, "sites": [["Rb", "2e", 0.2543, 0.25, 0.2817], ["Ac", "2e", 0.6661, 0.25, 0.1459], ["Sn", "2e", 0.1415, 0.25, 0.565], ["S", "2e", 0.079, 0.25, 0.7667], ["S", "2e", 0.5832, 0.25, 0.8842], ["S", "2e", 0.6622, 0.25, 0.4053]], "relaxed_in": "r²SCAN+rVV10", "starting_structure": "a calculated one from the Alexandria database"}, "values": {"band_gap_eV": 1.68, "gap_type": "indirect", "valence_top_at": "near k = (0.09, 0.13, −0.04)", "conduction_bottom_at": "Γ", "least_direct_gap_eV": 1.8, "least_direct_gap_at": "Γ", "band_gap_with_spin_orbit_eV": 1.66, "least_direct_gap_with_spin_orbit_eV": 1.78}, "ground_state": {"method": "r²SCAN+rVV10", "program": "dft", "energy_above_hull_meV_per_atom": 65, "band_gap_eV": 1.36, "band_gap_with_spin_orbit_eV": 1.34, "magnetic_order": "none"}, "notes_on_the_results": {"notes": ["At their nearest, the two edges' k-points lie 0.20 Å⁻¹ apart.", "The remaining notes are on the crystal's structure and ground state.", "The crystal's strongest bonds, judged by their lengths, formed layers before its relaxation, and now form a three-dimensional network."]}, "run_times": {"this_property": ["HSE06 single point with band energies (12 atoms, 50 k-points, bands at 5 k-points): 44 s on 32 vCPUs (Intel Xeon).", "HSE06 single point with band energies (12 atoms, 12 k-points, bands at 1 k-point): 20 s on 16 vCPUs (Intel Xeon).", "HSE06+SOC single point with band energies (12 atoms, 12 k-points, bands at 1 k-point): 6.0 min on 32 vCPUs (Intel Xeon).", "Together these used 3.7 vCPU-hours."]}}